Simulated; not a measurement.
{"formula": "C2H6BiN9OS", "space_group": "P-1", "property": "electric field gradients and quadrupole couplings", "method": {"name": "r²SCAN+rVV10", "program": "dft", "known_error": "In our tests on 74 crystals, 83 quadrupole couplings of various elements lay typically 10% from the measured ones, and within 25% four times in five, though small ones can be far off."}, "notes": ["The gradients are for atoms at rest. Vzz is the tensor's principal value of largest size. A coupling is the size of eQVzz/h, for the isotope's tabulated quadrupole moment Q (Stone, IAEA, INDC(NDS)-0833, 2021, and for Bi arXiv:2503.19488). A site's number counts its element's sites in the structure's order. The gradients are calculated with harder PAW data than usual, which can change the gradients at elements other than Bi by about a tenth.", "Spin–orbit coupling is left out, which can move the gradients at and beside Bi. In our tests it moved some heavy elements' by next to nothing, and Bi's in Bi₂Se₃ by over half.", "Our tests had no ²H, and no ¹⁴N in a molecule. Where water or a CH₃, NH₃ or NH₄ group turns, a measured coupling is an average, and can be far smaller.", "The remaining notes are on the crystal's structure and ground state.", "r²SCAN makes azides too stable beside N₂. So an azide can seem stable though the real one would release energy by giving off N₂.", "Without spin–orbit coupling, the gap in r²SCAN+rVV10 of a compound of Pb, Bi or Po can be far wider than the real one, as it is in PbTe and Bi₂Te₃.", "With spin–orbit coupling a gap in r²SCAN+rVV10 is usually too narrow, so it needn't be nearer the real one than the gap without."], "caution": "Some of these results are doubtful; see the notes after them.", "structure": {"cell": {"a": 6.309, "b": 6.876, "c": 11.391, "alpha": 98.26, "beta": 103.97, "gamma": 104.64}, "sites": [["Bi", "2i", 0.2221, 0.3259, 0.0457], ["C", "2i", 0.121, 0.1533, 0.4055], ["C", "2i", 0.4193, 0.7381, 0.5595], ["O", "2i", 0.3105, 0.3697, 0.2657], ["N", "2i", -0.0083, 0.6207, 0.3226], ["N", "2i", 0.0064, 0.5943, 0.2239], ["N", "2i", 0.0224, 0.5657, 0.1195], ["N", "2i", 0.1272, 0.9336, 0.9242], ["N", "2i", 0.2715, 0.8722, 0.8948], ["N", "2i", 0.4087, 0.812, 0.8633], ["N", "2i", 0.411, 0.1652, 0.6944], ["N", "2i", 0.4394, 0.2595, 0.7911], ["N", "2i", 0.4705, 0.3597, 0.8932], ["H", "2i", 0.0489, 0.8851, 0.6596], ["H", "2i", 0.1323, 0.0258, 0.451], ["H", "2i", 0.1601, 0.2954, 0.4737], ["H", "2i", 0.2857, 0.6721, 0.6002], ["H", "2i", 0.3889, 0.8715, 0.5258], ["H", "2i", 0.4295, 0.6266, 0.4846], ["S", "2i", 0.3197, 0.176, 0.3169]], "relaxed_in": "r²SCAN+rVV10", "starting_structure": "a measured one from the Crystallography Open Database"}, "values": {"sites": {"Bi": {"Vzz_1e21_V_per_m2": -12.3, "asymmetry": 0.65, "Vzz_axis": "at 18° to its shortest bond (to N)", "isotope": "209Bi", "quadrupole_coupling_size_MHz": 126, "highest_NQR_line_MHz": 20.2}, "C1": {"Vzz_1e21_V_per_m2": 2.39, "asymmetry": 0.17}, "C2": {"Vzz_1e21_V_per_m2": 2.61, "asymmetry": 0.12}, "O": {"Vzz_1e21_V_per_m2": 16.4, "asymmetry": 0.17, "isotope": "17O", "quadrupole_coupling_size_MHz": 10.2, "highest_NQR_line_MHz": 3.03}, "N1": {"Vzz_1e21_V_per_m2": 2.04, "asymmetry": 0.81, "isotope": "14N", "quadrupole_coupling_size_MHz": 1.01, "highest_NQR_line_MHz": 0.962}, "N2": {"Vzz_1e21_V_per_m2": -1.18, "asymmetry": 0.25, "isotope": "14N", "quadrupole_coupling_size_MHz": 0.584, "highest_NQR_line_MHz": 0.474}, "N3": {"Vzz_1e21_V_per_m2": 6.73, "asymmetry": 0.46, "isotope": "14N", "quadrupole_coupling_size_MHz": 3.32, "highest_NQR_line_MHz": 2.88}, "N4": {"Vzz_1e21_V_per_m2": 5.13, "asymmetry": 0.19, "isotope": "14N", "quadrupole_coupling_size_MHz": 2.53, "highest_NQR_line_MHz": 2.02}, "N5": {"Vzz_1e21_V_per_m2": -1.28, "asymmetry": 0.12, "isotope": "14N", "quadrupole_coupling_size_MHz": 0.635, "highest_NQR_line_MHz": 0.496}, "N6": {"Vzz_1e21_V_per_m2": 1.98, "asymmetry": 0.98, "isotope": "14N", "quadrupole_coupling_size_MHz": 0.979, "highest_NQR_line_MHz": 0.974}, "N7": {"Vzz_1e21_V_per_m2": -2.0, "asymmetry": 0.91, "isotope": "14N", "quadrupole_coupling_size_MHz": 0.99, "highest_NQR_line_MHz": 0.968}, "N8": {"Vzz_1e21_V_per_m2": -1.15, "asymmetry": 0.2, "isotope": "14N", "quadrupole_coupling_size_MHz": 0.57, "highest_NQR_line_MHz": 0.455}, "N9": {"Vzz_1e21_V_per_m2": 6.57, "asymmetry": 0.51, "isotope": "14N", "quadrupole_coupling_size_MHz": 3.25, "highest_NQR_line_MHz": 2.85}, "H1": {"Vzz_1e21_V_per_m2": 2.7, "asymmetry": 0.04, "isotope": "2H", "quadrupole_coupling_size_MHz": 0.186, "highest_NQR_line_MHz": 0.142}, "H2": {"Vzz_1e21_V_per_m2": 2.72, "asymmetry": 0.06, "isotope": "2H", "quadrupole_coupling_size_MHz": 0.188, "highest_NQR_line_MHz": 0.144}, "H3": {"Vzz_1e21_V_per_m2": 2.69, "asymmetry": 0.04, "isotope": "2H", "quadrupole_coupling_size_MHz": 0.186, "highest_NQR_line_MHz": 0.141}, "H4": {"Vzz_1e21_V_per_m2": 2.65, "asymmetry": 0.03, "isotope": "2H", "quadrupole_coupling_size_MHz": 0.183, "highest_NQR_line_MHz": 0.139}, "H5": {"Vzz_1e21_V_per_m2": 2.8, "asymmetry": 0.04, "isotope": "2H", "quadrupole_coupling_size_MHz": 0.194, "highest_NQR_line_MHz": 0.147}, "H6": {"Vzz_1e21_V_per_m2": 2.68, "asymmetry": 0.03, "isotope": "2H", "quadrupole_coupling_size_MHz": 0.185, "highest_NQR_line_MHz": 0.14}, "S": {"Vzz_1e21_V_per_m2": -21.1, "asymmetry": 0.42, "isotope": "33S", "quadrupole_coupling_size_MHz": 35.4, "highest_NQR_line_MHz": 18.2}}}, "ground_state": {"method": "r²SCAN+rVV10", "program": "dft", "energy_above_hull_meV_per_atom": 437, "magnetic_order": "none"}, "notes_on_the_results": {"notes": ["By Löwdin's projections, Bi's p orbital along the axis of Vzz holds 0.55 electrons, and the two across it 0.52 each on average. These counts move charge from anions to cations, so they compare only between sites with like neighbours, and to about 0.03 electron. In our tests an imbalance of under 0.2 electron followed the gradient poorly.", "Where the asymmetry is near 1, Vzz's sign and axis say little."]}, "run_times": {"this_property": ["r²SCAN+rVV10 single point with electric field gradients (40 atoms, 90 k-points, 800 eV cutoff): 60 s on 16 vCPUs (AMD EPYC).", "r²SCAN+rVV10 single point (40 atoms, 90 k-points): 56 s on 16 vCPUs (AMD EPYC).", "Together these used 31 vCPU-minutes."]}}